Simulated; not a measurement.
{"formula": "VCuAu2", "space_group": "P4/mmm", "property": "altermagnetism and spin splitting", "method": {"name": "r²SCAN", "program": "dft", "known_error": "Its classing of a given order agreed with a second analysis for all 137 antiferromagnets in our tests, so it is as sure as the calculated order and structure."}, "notes": ["In the calculated order, spins are opposed in all of the V–V pairs at 2.87 Å and in none at 4.06 Å. The real crystal's pattern can be another.", "The values leave out spin–orbit coupling.", "The remaining notes are on the crystal's structure and ground state.", "r²SCAN can give a metal moments that are too large, or that the real one lacks, and can choose the wrong order."], "structure": {"cell": {"a": 2.868, "c": 7.417}, "sites": [["V", "1a", 0, 0, 0], ["Cu", "1b", 0, 0, 0.5], ["Au", "2h", 0.5, 0.5, 0.2604]], "relaxed_in": "r²SCAN", "starting_structure": "a calculated one from the Alexandria database"}, "values": {"is_altermagnet": false, "largest_spin_moment_within_a_sphere_μB": 2.01}, "ground_state": {"method": "r²SCAN", "program": "dft", "energy_above_hull_meV_per_atom": 13, "magnetic_order": "antiferromagnetic"}, "notes_on_the_results": {"notes": ["It isn't an altermagnet, since a translation takes one spin's atoms to the other's, which makes the two spins' bands the same at every k-point. None of the orders that were searched is one."]}}